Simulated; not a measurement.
{"formula": "Cs3Ca2PuO6", "space_group": "C2/m", "property": "relaxed structure and formation energy", "method": {"name": "r²SCAN+U (U = 1 eV on Pu)", "program": "dft", "known_error": "On 18 oxides and halides of Np and Pu in our tests, each left out of the fit of its elements' energies, it missed measured formation enthalpies by 0.04 eV per atom on average, but, partly against estimated enthalpies, it put some halides 0.05 to 0.27 too low."}, "notes": ["A learned potential took the relaxation's first steps, and DFT finished it. No distortion of lower symmetry was looked for, except any that an order of spins or orbitals brings, so the crystal may be unstable against one.", "The values with spin–orbit coupling rest on a further run, with no atom moved and the spins started along c. All the others leave it out.", "The hull is built from a list of measured and predicted phases of these elements, in the same method. Most of those were relaxed by a learned potential and then loosely by DFT, which in a few left the potential's cell as it was.", "The energies of the metals with a U, and of O₂, F₂ and Cl₂, each have a shift that is fitted to measured formation enthalpies.", "The density takes Pu's mass number as 244.", "A label such as Cs1 counts that element's sites, in the structure's order.", "The formation energy is relative to bcc Cs, fcc Ca, Pu's fitted energy and O₂'s fitted energy.", "Our list of phases has no other structure of this formula, so none was compared.", "The moments on plutonium are the spins alone, without the orbital moment, which opposes the spin and is usually as large or larger. The real moments on plutonium, and their order, may be quite different, or they may vanish.", "Plutonium has no stable isotope, so this crystal is radioactive.", "Its gap is called direct or indirect in the zone of the magnetic cell, which is twice as large as the crystal's primitive cell and folds its bands.", "The formation energy isn't corrected for spin–orbit coupling.", "In our tests on NpO₂ and PuO₂, the gap in r²SCAN+U was 0.9 to 1.4 eV too narrow (against the measured gaps in McCleskey et al., J. Appl. Phys. 113, 013515, 2013).", "r²SCAN+U can choose the wrong magnetic order, or give one to a crystal that really has none."], "caution": "Some of these results are doubtful; see the notes after them.", "structure": {"cell": {"a": 6.159, "b": 10.666, "c": 7.107, "beta": 106.67}, "sites": [["Cs", "2a", 0, 0, 0], ["Cs", "4g", 0, 0.3302, 0], ["Ca", "4h", 0, 0.1665, 0.5], ["Pu", "2d", 0, 0.5, 0.5], ["O", "4i", 0.2546, 0, 0.6698], ["O", "8j", 0.2066, 0.3493, 0.6662]], "relaxed_in": "r²SCAN+U (U = 1 eV on Pu)", "before_relaxation": {"source": "a calculated one from the Alexandria database", "space_group": "C2/m", "cell": {"a": 6.212, "b": 10.751, "c": 7.147, "beta": 106.68}, "sites": [["Cs", "2a", 0, 0, 0], ["Cs", "4g", 0, 0.3304, 0], ["Ca", "4h", 0, 0.1663, 0.5], ["Pu", "2d", 0, 0.5, 0.5], ["O", "4i", 0.2558, 0, 0.6701], ["O", "8j", 0.2055, 0.3503, 0.6657]]}}, "values": {"formation_energy_eV_per_atom": -2.579, "energy_above_hull_meV_per_atom": 22, "band_gap_eV": 2.02, "gap_is_direct": false, "least_direct_gap_eV": 2.03, "density_g_per_cm3": 6.08, "volume_Å3_per_atom": 18.64, "magnetic_order": "antiferromagnetic", "kind_of_order_is_decided_in_this_method": false, "net_moment_μB_per_formula_unit": 0.0, "band_gap_with_spin_orbit_eV": 2.0, "dimensions_of_bonding": 3, "is_polar": false, "nearest_neighbours_Å": {"Pu–O": 2.18, "Ca–O": 2.43, "Cs–O": 3.0}, "neighbours": {"Cs1": "6 O (4 at 3.00 and 2 at 3.17 Å)", "Cs2": "6 O (2 at 3.00, 2 at 3.01 and 2 at 3.18 Å)", "Ca": "6 O (2 at 2.43, 2 at 2.44 and 2 at 2.45 Å) [CaO₆ octahedron, angles 74 to 100°]", "Pu": "6 O (4 at 2.18 and 2 at 2.19 Å) [PuO₆ octahedron, angles 85 to 95°]", "O1": "1 Pu at 2.19 Å, 2 Ca at 2.45 Å and 3 Cs (2 at 3.01 and 1 at 3.17 Å)", "O2": "1 Pu at 2.18 Å, 2 Ca at 2.43 and 2.44 Å and 3 Cs (2 at 3.00 and 1 at 3.18 Å)"}, "shortest_distances_of_other_pairs_Å": {"Cs–Cs": 3.52, "Ca–Ca": 3.55, "Ca–Pu": 3.56, "Cs–Ca": 3.96, "Cs–Pu": 3.98}, "lowest_mixture_of_other_formulas": [{"formula": "CaO", "space_group": "Fm-3m", "share_of_atoms": 0.333, "formation_energy_eV_per_atom": -3.293, "structure_is_from": "the Materials Project"}, {"formula": "Cs5PuO6", "space_group": "C2/m", "share_of_atoms": 0.333, "formation_energy_eV_per_atom": -2.038, "structure_is_from": "Alexandria"}, {"formula": "Cs2PuO3", "space_group": "Cmc2_1", "share_of_atoms": 0.333, "formation_energy_eV_per_atom": -2.47, "structure_is_by_analogy": true}], "energy_above_that_mixture_meV_per_atom": 22}, "notes_on_the_results": {"notes": ["The lowest orders that were compared lie within 1 meV per magnetic atom of each other, so in this method the crystal would order only below about 10 K, if at all, unless other pairs of spins couple more strongly.", "Through its 6 O, Ca shares edges with 3 Ca and 3 Pu. Through its 6 O, Pu shares edges with 6 Ca. That count leaves out Cs.", "The magnetic order is undecided, since the lowest states are too close to rank with confidence.", "The gap depends on the order: in r²SCAN+U and on the same k-points, another state, with a net moment of 3.0 μB per formula unit, has a gap that is 0.09 eV narrower.", "Occupations of the f shells' natural orbitals, out of 1 for each spin, with U = 1 eV on Pu: Pu, majority 0.99 × 3, 0.32, 0.31 × 2, 0.00 and minority 0.22, 0.19 × 2, 0.07 × 3, 0.00. These 5f orbitals are found without spin–orbit coupling, which would mix them, so the real states are combinations of them.", "The electrons with a U may settle in several states, and this is the lowest that a search found in this cell."]}, "run_times": {"relaxation_and_ground_state": ["The learned potential PET-OMat, first guess at the structure, which DFT may not use (12 atoms): 13 s on 4 vCPUs (AMD EPYC).", "r²SCAN+U single point, 9 runs: from 11 s (12 atoms, 45 k-points, light settings) to 59 s (12 atoms, 45 k-points, spin-polarised) on 4 vCPUs (Intel Xeon), summing to 5.0 min.", "r²SCAN+U single point, 9 runs (spin-polarised): from 18 s (24 atoms, 32 k-points, light settings) to 76 s (24 atoms, 96 k-points) on 16 vCPUs (Intel Xeon), summing to 5.7 min.", "r²SCAN+U search for the lowest filling of the orbitals, 2 runs (spin-polarised, light settings): 43 s (24 atoms, 9 k-points) and 1.7 min (12 atoms, 18 k-points) on 4 vCPUs (Intel Xeon).", "r²SCAN+U relaxation (12 atoms, 45 k-points, spin-polarised, 7 steps): 89 s on 16 vCPUs (Intel Xeon).", "r²SCAN+U single point with band energies, 3 runs (24 atoms, spin-polarised): from 28 s (18 k-points, bands at 10 k-points) to 2.3 min (96 k-points, bands at 23 k-points) on 16 vCPUs (Intel Xeon), summing to 4.7 min.", "r²SCAN+U+SOC single point with band energies (24 atoms, 18 k-points, bands at 10 k-points): 3.8 min on 16 vCPUs (Intel Xeon).", "Together these used 4.7 vCPU-hours."]}}